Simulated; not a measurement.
{"formula": "Sr2CoO3Cl", "space_group": "P2_1/m", "property": "altermagnetism and spin splitting", "method": {"name": "r²SCAN+U (U = 2.3 eV on Co)", "program": "dft", "known_error": "Its classing of a given order agreed with a second analysis for all 137 antiferromagnets in our tests, so it is as sure as the calculated order and structure."}, "notes": ["The remaining notes are on the crystal's structure and ground state.", "A real form can lie above another if it is made at high pressure or temperature. DFT can also misrank two forms, as r²SCAN puts rutile above anatase, and hcp Co above bcc.", "In our tests on oxides, the gap in r²SCAN with a U missed measured ones by 0.5 eV on average, and was about as often too wide as too narrow.", "r²SCAN+U can choose the wrong magnetic order, or give one to a crystal that really has none.", "With a U, an order of the d orbitals can distort a crystal far more than it really does."], "values": {"is_altermagnet": false, "largest_spin_moment_within_a_sphere_μB": 2.78}, "measured": ["Measured on Sr2CoClO3 (P4/nmm): ordered moment 2.82 μB (for Co, at 3 K, by neutron diffraction, on a powder).", "Measured on Sr2CoClO3 (P4/nmm): ordered moment 2.82 μB (for Co, 3 K, neutron powder diffraction)."], "structure": {"cell": {"a": 3.866, "b": 3.973, "c": 14.305, "beta": 90.62}, "sites": [["Sr", "2e", 0.2423, 0.25, 0.342], ["Sr", "2e", 0.2432, 0.25, 0.0987], ["Co", "2e", 0.2637, 0.25, 0.797], ["O", "2e", 0.2387, 0.25, 0.9258], ["O", "2e", 0.7365, 0.25, 0.2252], ["O", "2e", 0.7548, 0.25, 0.7702], ["Cl", "2e", 0.2532, 0.25, 0.5771]], "relaxed_in": "r²SCAN+U (U = 2.3 eV on Co)", "starting_structure": "a measured one from the Crystallography Open Database"}, "ground_state": {"method": "r²SCAN+U", "program": "dft", "energy_above_hull_meV_per_atom": 7, "magnetic_order": "antiferromagnetic"}, "notes_on_the_results": {"notes": ["In the calculated order, spins are opposed in all of the Co–Co pairs at 3.87 Å and in all at 3.97 Å. The real crystal's pattern can be another.", "It isn't an altermagnet, since a translation takes one spin's atoms to the other's, which makes the two spins' bands the same at every k-point. None of the orders that were searched is one.", "The remaining notes are on the crystal's structure and ground state.", "The crystal's relaxation began in space group P4/nmm with 14 atoms in the primitive cell, and didn't keep that symmetry.", "The crystal lies 7 meV per atom above another structure of this formula, one from our own calculations in space group Ibca."]}}